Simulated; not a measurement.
{"formula": "SrCa3Pt8", "space_group": "R3m", "property": "optical response and colour of a metal", "method": {"name": "r²SCAN", "program": "dft", "known_error": "In our tests on 21 metals, its reflectance near 633 nm missed the measured one by 4 percentage points in the median, but by 19 to 28 in copper, TiN and AuAl₂, and in an earlier test by 38 in VN."}, "notes": ["The spectrum is that of independent particles, without local fields or spin–orbit coupling. The free electrons' damping isn't calculated, but taken as 0.1 eV. The transitions between bands are smeared by 0.1 eV, and their lifetimes, which would smooth peaks and dips, are left out.", "A reflectance is a flat surface's at normal incidence, and the colour is that of its mirror reflection in daylight. They and ε are means over polarisations. The film is free-standing and has that mean ε, and the sunlight is AM1.5G. The sphere is far smaller than the wavelength, and a value for a range is a mean over photon energy.", "The lowest plasmon is taken as the first energy at which ε₁ rises through zero with an ε₂ under 2, or under 5 if that zero is sharp."], "structure": {"cell": {"a": 5.441, "c": 26.665}, "sites": [["Sr", "3a", 0, 0, 0], ["Ca", "3a", 0, 0, 0.1258], ["Ca", "3a", 0, 0, 0.4996], ["Ca", "3a", 0, 0, 0.6238], ["Pt", "3a", 0, 0, 0.3122], ["Pt", "3a", 0, 0, 0.8125], ["Pt", "9b", 0.1661, 0.8339, 0.3969], ["Pt", "9b", 0.1675, 0.8325, 0.8946]], "relaxed_in": "r²SCAN", "starting_structure": "a calculated one from the Alexandria database"}, "values": {"unscreened_plasma_energy_of_free_electrons_eV": 4.57, "polarisation_of_plasmon_and_onset": "none, as they are those of the mean ε", "lowest_plasmon_eV": null, "interband_onset_eV": null, "reflectance_percent": {"450 nm": 51, "550 nm": 60, "633 nm": 60, "650 nm": 61}, "permittivity_at_633_nm": {"ε1": -6.6, "ε2": 17}, "interband_ε2": {"0.5 eV": 59, "0.75 eV": 29, "1 eV": 24, "1.25 eV": 26, "1.5 eV": 33, "2 eV": 16, "3 eV": 11, "5 eV": 5.4}, "plasmonic_quality_−ε1/ε2_at_633_nm": 0.39, "colour_CIELAB": {"L*": 81, "a*": -1, "b*": 7, "C*": 7}, "sunlight_absorbed_by_an_opaque_piece_percent": 38, "daylight_through_a_10_nm_film_percent": 28, "width_of_hyperbolic_range_eV": 0.0, "absorption_of_a_small_sphere_in_water_um2_per_um3": {"400 to 700 nm": 20, "700 to 1350 nm": 4.9}, "mean_interband_ε2_from_800_to_2500_nm": 31}, "ground_state": {"method": "r²SCAN", "program": "dft", "energy_above_hull_meV_per_atom": 4, "magnetic_order": "none"}, "notes_on_the_results": {"notes": ["The mean ε₁ first rises through zero at 1.19 eV, but with an ε₂ of 25 that is too damped to count as a plasmon. The mean ε has no plasmon up to 24 eV.", "Up to 8 eV, the mean ε₂ of the transitions between bands has a local peak of 37 at 1.4 eV. It is already over 1 at 0.3 eV, the lowest energy that is looked at, so no onset is given.", "The absorption of a small sphere of it in water has no strong, clear peak between 0.5 and 5 eV, but rises to 89 μm² per μm³ by 5 eV. The sphere's plasmon needs ε₁ near −3.5 and a small ε₂."]}, "run_times": {"this_property": ["r²SCAN single point with independent-particle optics (12 atoms, 256 k-points, 221 bands, k·p interpolation between the k-points): 2.5 min on 4 vCPUs (AMD EPYC)."]}}